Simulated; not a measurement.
{"formula": "CoGaSe3", "space_group": "Pnma", "property": "effective masses", "method": {"name": "r²SCAN without spin–orbit coupling or phonons, as the bare bands' conductivity masses, averaged over each edge's carriers at 300 K", "program": "The DFT code and BoltzTraP2 26.3.1", "known_error": "We have no test on the edges of a gap that may lie between d levels, whose masses depend strongly on the functional."}, "notes": ["A carrier's mass is the harmonic mean over directions.", "The distance to the next band is the least at one k-point, among the states within 0.1 eV of the edge.", "Coordinates of k are in the reciprocal axes of the conventional cell."], "structure": {"cell": {"a": 10.051, "b": 3.666, "c": 12.174}, "sites": [["Co", "4c", 0.0917, 0.25, 0.1047], ["Ga", "4c", 0.2599, 0.25, 0.7925], ["Se", "4c", 0.0629, 0.25, 0.9091], ["Se", "4c", 0.0885, 0.25, 0.3078], ["Se", "4c", 0.2459, 0.25, 0.597]], "relaxed_in": "r²SCAN", "starting_structure": "a calculated one from the Alexandria database"}, "values": {"electron_mass_mₑ": 1.6, "electron_masses_by_direction_mₑ": {"along b": 1.5, "along c": 1.5, "along a": 2.0}, "electron_density_of_states_mass_mₑ": 2.4, "effective_density_of_conduction_states_at_300_K_per_cm3": 9.3e+19, "conduction_bottom_at": "Γ", "distance_to_the_next_conduction_band_eV": 0.0, "hole_mass_mₑ": 2.8, "hole_masses_by_direction_mₑ": {"along c": 2.6, "along b": 2.6, "along a": 3.2}, "hole_density_of_states_mass_mₑ": 6.3, "effective_density_of_valence_states_at_300_K_per_cm3": 4e+20, "valence_top_at": "near k = (0, 0.07, 0)", "distance_to_the_next_valence_band_eV": 0.0}, "ground_state": {"method": "r²SCAN", "program": "dft", "energy_above_hull_meV_per_atom": 48, "magnetic_order": "none"}, "notes_on_the_results": {"notes": ["The remaining notes are on the crystal's structure and ground state.", "At its size, the gap in r²SCAN is typically 20 to 40% too narrow, by our tests, and can be under half the real one."]}, "run_times": {"this_property": ["r²SCAN single point with band energies, 6 runs (20 atoms, 20 k-points): from 13 s (bands at 34 k-points) to 63 s (bands at 320 k-points) on 16 vCPUs (AMD EPYC), summing to 3.9 min.", "r²SCAN single point with band energies (20 atoms, 20 k-points, bands at 1 k-point): 14 s on 4 vCPUs (AMD EPYC).", "BoltzTraP2, band interpolation and Boltzmann transport (20 atoms, 14 bands, 615 irreducible k-points): 20 s on 4 vCPUs (AMD EPYC).", "Together these used 64 vCPU-minutes."]}}